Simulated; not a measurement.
{"formula": "C28H26Cl6N4Pt", "space_group": "P-1", "property": "effective masses", "method": {"name": "r²SCAN+rVV10 without spin–orbit coupling or phonons, as the bare bands' conductivity masses, averaged over each edge's carriers at 300 K", "program": "The DFT code and BoltzTraP2 26.3.1"}, "notes": ["A carrier's mass is the harmonic mean over directions.", "The distance to the next band is the least at one k-point, among the states within 0.1 eV of the edge.", "A density-of-states mass gives the effective density of states at 300 K, and can lie under the conductivity mass where a band isn't parabolic.", "Spin–orbit coupling on its heavy atoms can change the masses markedly.", "Values are capped at 50 mₑ. A heavier mass is only rough, and the interpolation's noise can make it far too light.", "Coordinates of k are in the reciprocal axes of the conventional cell.", "The remaining notes are on the crystal's structure and ground state.", "In a crystal of molecules, the gap in r²SCAN+rVV10 was typically 35 to 45% narrower than by G₀W₀ in our tests."], "caution": "Some of these results are doubtful; see the notes after them.", "values": {"electron_mass_mₑ": 29, "electron_masses_by_direction_mₑ": {"at 23° from b": 17, "at 9° from c": 32, "at 14° from the normal to the bc plane": "over 50"}, "electron_density_of_states_mass_mₑ": 13, "effective_density_of_conduction_states_at_300_K_per_cm3": 1.2e+21, "conduction_bottom_at": "zone-boundary point k = (0.5, 0, 0.5)", "distance_to_the_next_conduction_band_eV": 0.07, "hole_mass_mₑ": 9.9, "hole_masses_by_direction_mₑ": {"at 5° from [011]": 6.0, "at 5° from the normal to the bc plane": 10, "at 7° from [01−1]": 26}, "hole_density_of_states_mass_mₑ": 7.3, "effective_density_of_valence_states_at_300_K_per_cm3": 5e+20, "valence_top_at": "zone-boundary point k = (0, 0, 0.5)", "distance_to_the_next_valence_band_eV": 0.07}, "structure": {"cell": {"a": 8.898, "b": 9.166, "c": 9.976, "alpha": 78.15, "beta": 65.03, "gamma": 77.08}, "sites": [["N", "2i", 0.2754, 0.3144, 0.4373], ["N", "2i", 0.3406, 0.3578, 0.667], ["H", "2i", 0.0926, 0.6508, 0.2135], ["H", "2i", 0.1017, 0.8253, 0.3744], ["H", "2i", 0.1465, 0.3876, 0.1556], ["H", "2i", 0.1807, 0.8606, 0.5764], ["H", "2i", 0.2666, 0.0546, 0.3909], ["H", "2i", 0.1992, 0.1154, 0.2396], ["H", "2i", 0.3082, 0.7479, 0.7636], ["H", "2i", 0.3382, 0.2549, 0.6437], ["H", "2i", 0.3888, 0.1308, 0.8526], ["H", "2i", 0.4099, 0.1109, 0.211], ["H", "2i", 0.4122, 0.5183, 0.8995], ["H", "2i", 0.4179, 0.8032, 0.2038], ["H", "2i", 0.4177, 0.2362, 0.9675], ["Pt", "1a", 0, 0, 0], ["C", "2i", 0.144, 0.5573, 0.2759], ["C", "2i", 0.1556, 0.7304, 0.4338], ["C", "2i", 0.1752, 0.4123, 0.2433], ["C", "2i", 0.1806, 0.5842, 0.3924], ["C", "2i", 0.1996, 0.7503, 0.5434], ["C", "2i", 0.2418, 0.2917, 0.3266], ["C", "2i", 0.2457, 0.4564, 0.4692], ["C", "2i", 0.2794, 0.134, 0.2905], ["C", "2i", 0.2676, 0.6246, 0.6222], ["C", "2i", 0.2848, 0.4795, 0.5873], ["C", "2i", 0.3171, 0.6372, 0.7359], ["C", "2i", 0.3753, 0.5098, 0.8112], ["C", "2i", 0.385, 0.3664, 0.7772], ["C", "2i", 0.4459, 0.2242, 0.8527], ["Cl", "2i", 0.0319, 0.2356, 0.0303], ["Cl", "2i", 0.1461, 0.0581, 0.7434], ["Cl", "2i", 0.2527, 0.8895, 0.0217]], "relaxed_in": "r²SCAN+rVV10", "starting_structure": "a measured one from the Crystallography Open Database"}, "ground_state": {"method": "r²SCAN+rVV10", "program": "dft", "energy_above_hull_meV_per_atom": 183, "magnetic_order": "none"}, "notes_on_the_results": {"notes": ["Electrons, whose edge lies at the zone-boundary point k = (0.5, 0, 0.5): 17.1 mₑ at 23° from b, 31.6 at 9° from c and 77 at 14° from the normal to the bc plane, with a harmonic mean of 29.1. Their density-of-states mass, with all bands and valleys, is 13.4 mₑ. At the edge's own wavevector, the next band lies 0.15 eV higher. Among the states within 0.1 eV of the edge, that vertical distance falls to about 0.07 eV.", "HSE06 puts the conduction bottom at zone-boundary point k = (0, 0.5, 0.5), so the electrons' masses may differ from these.", "HSE06 puts the valence top at zone-boundary point k = (0, 0.5, 0.5), so the holes' masses may differ from these."], "on_the_method": {"known_error": "We have no test on crystals of molecules or on bands as narrow as its electrons' and holes', whose masses depend strongly on the functional, and whose real carriers often hop as small polarons."}}, "run_times": {"this_property": ["r²SCAN+rVV10 single point with band energies, 4 runs (65 atoms, 18 k-points): from 29 s (bands at 42 k-points) to 1.8 min (bands at 320 k-points) on 16 vCPUs (Intel Xeon), summing to 5.2 min.", "BoltzTraP2, band interpolation and Boltzmann transport (65 atoms, 11 bands, 251 irreducible k-points): 6 s on 4 vCPUs (AMD EPYC).", "Together these used 84 vCPU-minutes."]}}